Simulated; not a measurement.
{"formula": "MgWPt6", "space_group": "P4/mmm", "property": "magnetic moments under pressure", "method": {"name": "r²SCAN, from cells of slightly less and more volume with the shape and atoms relaxed, at 0 K", "program": "dft", "known_error": "In our tests of r²SCAN on three strongly magnetic metals, the net moment's fall with pressure was within 12% of the measured one in two of them, but three times too small in YFe₂, and in 29 crystals whose d ln m/d ln V was 1 or more, another meta-GGA found no magnetic order in half, and typically differed by a factor of two in the rest."}, "notes": ["The values leave out spin–orbit coupling."], "caution": "The crystal's structure or ground state is in some doubt; see the notes after the results.", "values": {"log_moment_slope_with_log_volume": null, "hydrostatic_bulk_modulus_GPa": 241}, "structure": {"cell": {"a": 3.942, "c": 7.853}, "sites": [["Mg", "1a", 0, 0, 0], ["W", "1b", 0, 0, 0.5], ["Pt", "1c", 0.5, 0.5, 0], ["Pt", "1d", 0.5, 0.5, 0.5], ["Pt", "4i", 0, 0.5, 0.2582]], "relaxed_in": "r²SCAN", "starting_structure": "a calculated one from the Open Quantum Materials Database"}, "ground_state": {"method": "r²SCAN", "program": "dft", "energy_above_hull_meV_per_atom": 0, "magnetic_order": "antiferromagnetic", "kind_of_order_is_decided_in_this_method": false}, "notes_on_the_results": {"notes": ["With 2% less and more volume (steps of 0.02 in ln V), and the shape and atoms relaxed, in the same magnetic order, the pressure changes by +5.09 and −4.55 GPa, which is a bulk modulus of 241 GPa. Each 1% of volume changes a by 0.32% and c by 0.35%.", "The moments are too weak for a slope, at 0.021 μB per atom. From the squeezed cell to the stretched one, the integral of the spin density's size is 0.020, 0.021 and 0.019 μB per atom.", "The remaining notes are on the crystal's structure and ground state.", "The magnetic order is undecided, since the lowest states are too close to rank with confidence. DFT often gives a metal weak moments that the real one lacks, so this one's may not be real.", "The moments vanish in a run with spin–orbit coupling, so the magnetic order that is given may exist only without it."]}, "run_times": {"this_property": ["r²SCAN relaxation in a fixed cell, 5 runs (16 atoms, 392 k-points, spin-polarised): from 35 s (1 step) to 82 s (3 steps) on 16 vCPUs (AMD EPYC), summing to 4.6 min."]}}